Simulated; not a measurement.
{"formula": "BaCa3Te4", "space_group": "P6_3/mmc", "property": "lattice thermal conductivity", "of": {"temperature_K": 300}, "method": {"name": "the phonons' Boltzmann equation with three-phonon, four-phonon and isotope scattering, and wave-like tunnelling between branches, on forces from r²SCAN+rVV10", "program": "The DFT code, phono3py 4.13 and FourPhonon 1.3, with our own scripts for the force constants", "known_error": "In our test of r²SCAN near 300 K on 44 crystals that are bonded in three dimensions, it lay typically 13% above single crystals' measured values and 50% above polycrystals', and one in ten was off by a factor of 2."}, "notes": ["Ba and Ca are ordered here on sites with like surroundings, over which a real sample may mix them at random. The conductivity is the ordered model's. Scattering by disorder is left out, so the disordered alloy's may be several times lower, above all where it mixes unlike masses.", "The conductivity is a mean over directions, for the perfect lattice as it is at 0 K, whether or not that survives to this temperature.", "The force constants were fitted to the forces in 54 randomly displaced supercells, with Born charges found by perturbation theory with r²SCAN.", "The strongest bonds set the cubic forces' share, which says little of a loosely held atom.", "The carriers' medians are weighted by the heat that each mode carries, and that of the free path needn't be the product of the other two. These medians follow whichever modes still carry the heat, so more scattering can raise them.", "Branches are counted from the lowest at each wavevector.", "The phonons' mesh has 507 wavevectors, and a listed mode's share of the heat is that of all its equivalent wavevectors together. The modes nearest Γ also stand for the longer waves that the mesh misses, so their shares, and those of the lowest frequencies, depend on the mesh.", "Tunnelling between branches is in the conductivity, and is left out of the shares of the heat and of the medians.", "An element's sites are numbered in the order in which the structure lists them.", "Wavevectors q are in the reciprocal axes of the conventional cell.", "The values leave out spin–orbit coupling.", "The remaining notes are on the crystal's structure and ground state.", "The gap in r²SCAN+rVV10 is typically 20 to 30% too narrow, by our tests.", "With spin–orbit coupling a gap in r²SCAN+rVV10 is usually too narrow, so it needn't be nearer the real one than the gap without."], "values": {"conductivity_W_per_m_K": 3.3, "conductivity_by_axis_W_per_m_K": {"a": 3.3, "b": 3.3, "c": 3.2}, "isotopically_pure_conductivity_W_per_m_K": 3.4, "conductivity_in_100_nm_grains_W_per_m_K": 2.4, "conductivity_by_axis_within_one_100_nm_grain_W_per_m_K": {"a": 2.5, "b": 2.5, "c": 2.2}, "frequency_below_which_heat_is_carried_in_100_nm_grains_cm-1": {"50%": 59, "90%": 96}, "percent_of_heat_by_the_lowest_three_branches_in_100_nm_grains": 25, "lattice_thermal_diffusivity_mm2_per_s": 2.8, "isochoric_heat_capacity_MJ_per_m3_K": 1.17, "heat_carriers": {"median_free_path_nm": 21, "median_speed_km_per_s": 1.7, "median_lifetime_ps": 15, "percent_of_heat_capacity_that_carries_half_the_heat": 3.8}, "frequency_below_which_heat_is_carried_cm-1": {"50%": 50, "90%": 93}, "percent_of_heat_by_frequency_cm-1": {"0 to 20": 12, "20 to 40": 26, "40 to 60": 23, "60 to 80": 22, "80 to 100": 11, "100 to 120": 2, "over 120": 3}, "percent_of_heat_by_branch": {"1": 12, "2": 8, "3": 16, "4": 5, "5": 9, "6": 7, "7 to 48": 44}, "modes_that_carry_the_most_heat": [{"branch": 3, "at": "q = (1/13, 0, 0)", "equivalent_wavevectors": 6, "frequency_cm-1": 24, "speed_km_per_s": 3.5, "lifetime_ps": 66, "percent_of_heat": 5.1}, {"branch": 3, "at": "q = (0, 0, 1/3)", "equivalent_wavevectors": 2, "frequency_cm-1": 14, "speed_km_per_s": 3.8, "lifetime_ps": 280, "percent_of_heat": 4.4}, {"branch": 5, "at": "q = (1/13, 0, 1/3)", "equivalent_wavevectors": 12, "frequency_cm-1": 29, "speed_km_per_s": 3.6, "lifetime_ps": 20, "percent_of_heat": 2.6}, {"branch": 1, "at": "q = (1/13, 0, 1/3)", "equivalent_wavevectors": 12, "frequency_cm-1": 16, "speed_km_per_s": 2.2, "lifetime_ps": 53, "percent_of_heat": 2.6}, {"branch": 3, "at": "q = (1/13, 0, 1/3)", "equivalent_wavevectors": 12, "frequency_cm-1": 20, "speed_km_per_s": 2.0, "lifetime_ps": 89, "percent_of_heat": 2.3}, {"branch": 1, "at": "q = (1/13, 0, 0)", "equivalent_wavevectors": 6, "frequency_cm-1": 13, "speed_km_per_s": 2.0, "lifetime_ps": 88, "percent_of_heat": 2.1}, {"branch": 6, "at": "q = (0, 0, 1/3)", "equivalent_wavevectors": 2, "frequency_cm-1": 28, "speed_km_per_s": 3.6, "lifetime_ps": 120, "percent_of_heat": 1.8}, {"branch": 2, "at": "q = (1/13, 0, 1/3)", "equivalent_wavevectors": 12, "frequency_cm-1": 16, "speed_km_per_s": 2.1, "lifetime_ps": 35, "percent_of_heat": 1.6}], "heat_capacity_weighted_anharmonic_linewidth_percent_of_frequency": 1.4, "cubic_forces_at_classical_thermal_displacements_percent_of_harmonic": 20, "four_phonon_percent_of_heat_carrying_phonons_scattering": 8, "tunnelling_percent_of_conductivity": 6}, "structure": {"cell": {"a": 4.573, "c": 30.438}, "sites": [["Ba", "2c", "1/3", "2/3", 0.25], ["Ca", "2a", 0, 0, 0], ["Ca", "4f", "1/3", "2/3", 0.6185], ["Te", "4e", 0, 0, 0.1772], ["Te", "4f", "1/3", "2/3", 0.0593]], "relaxed_in": "r²SCAN+rVV10", "starting_structure": "a calculated one from the Alexandria database"}, "ground_state": {"method": "r²SCAN+rVV10", "program": "dft", "energy_above_hull_meV_per_atom": 31, "magnetic_order": "none"}, "notes_on_the_results": {"notes": ["The conductivity would be 9% higher without four-phonon scattering, and 1% lower in the relaxation-time approximation.", "Our own correction for the longest sound waves, which phono3py's mesh samples poorly, gives 7% of the conductivity.", "The grains' walls are taken to scatter every phonon. The conductivity in grains includes 0.21 W/(m K) of tunnelling, which was calculated again with the walls' scattering added to the modes' widths. The values by axis within one grain include tunnelling.", "Tunnelling isn't calculated again for the mean values without four-phonon scattering and with one isotope of each element, but is held at 0.20 W/(m K).", "By the fitted force constants, the lowest optical mode at Γ is 27 cm⁻¹, moving the atoms mostly perpendicular to c, with 57% of its kinetic energy on Te (49% on Te1) and 34% on Ba; and the lowest mode of the waves that double the cell, at A, is 14 cm⁻¹, moving the atoms mostly perpendicular to c, with 67% of its kinetic energy on Te (33% on Te1 and 33% on Te2), 18% on Ba and 15% on Ca (10% on Ca2). Under 40 cm⁻¹ the fit can be off by tens of cm⁻¹, and can hide a weak instability. A mode can be low because its atoms are heavy, so these shares needn't show which atom is held most loosely.", "A separate calculation of its harmonic spectrum, by frozen waves, found no imaginary mode at its own wavevectors."]}, "run_times": {"this_property": ["Drawing of randomly displaced supercells: 2 s on 4 vCPUs (AMD EPYC).", "r²SCAN+rVV10 single point, 58 runs: from 12 s (48 atoms, 4 k-points) to 68 s (80 atoms, 10 k-points) on 16 vCPUs (AMD EPYC), summing to 24 min.", "r²SCAN DFPT permittivity and Born charges with their ground state (16 atoms, 36 k-points, further k-points of its own for the field's response): 32 s on 16 vCPUs (AMD EPYC).", "phono3py and FourPhonon, phonon Boltzmann transport with three-phonon scattering and randomly sampled four-phonon processes, after a fit of force constants to given forces (16 atoms, 507 three-phonon q-points): 3.6 min on 16 vCPUs (AMD EPYC).", "Together these used 7.5 vCPU-hours."]}}